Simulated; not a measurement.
{"formula": "AgAlO2", "space_group": "Pna2_1", "property": "electric field gradients and quadrupole couplings", "method": {"name": "r²SCAN", "program": "dft", "known_error": "In our tests on 74 crystals, 83 quadrupole couplings of various elements lay typically 10% from the measured ones, and within 25% four times in five, though small ones can be far off."}, "notes": ["The gradients are for atoms at rest. Vzz is the tensor's principal value of largest size. A coupling is the size of eQVzz/h, for the isotope's tabulated quadrupole moment Q (Stone, IAEA, INDC(NDS)-0833, 2021). A site's number counts its element's sites in the structure's order.", "The remaining notes are on the crystal's structure and ground state.", "A real form can lie above another if it is made at high pressure or temperature. DFT can also misrank two forms, as r²SCAN puts rutile above anatase, and hcp Co above bcc.", "r²SCAN puts Cu's and Ag's filled d levels too high, so such a compound's gap is typically 0.8 to 1.5 eV too narrow, and can close."], "values": {"sites": {"Ag": {"Vzz_1e21_V_per_m2": 6.42, "asymmetry": 0.73}, "Al": {"Vzz_1e21_V_per_m2": 0.3, "asymmetry": 0.25, "Vzz_axis": "at 56° to its shortest bond (to O)", "isotope": "27Al", "quadrupole_coupling_size_MHz": 1.07, "highest_NQR_line_MHz": 0.318}, "O1": {"Vzz_1e21_V_per_m2": -2.44, "asymmetry": 0.18, "isotope": "17O", "quadrupole_coupling_size_MHz": 1.51, "highest_NQR_line_MHz": 0.449}, "O2": {"Vzz_1e21_V_per_m2": -1.3, "asymmetry": 0.76, "isotope": "17O", "quadrupole_coupling_size_MHz": 0.802, "highest_NQR_line_MHz": 0.221}}}, "structure": {"cell": {"a": 5.394, "b": 6.969, "c": 5.418}, "sites": [["Ag", "4a", 0.0534, 0.1351, 0], ["Al", "4a", 0.0644, 0.6246, -0.0004], ["O", "4a", 0.0313, 0.5682, 0.3142], ["O", "4a", 0.1216, 0.1735, 0.4353]], "relaxed_in": "r²SCAN", "starting_structure": "a measured one from the Crystallography Open Database"}, "ground_state": {"method": "r²SCAN", "program": "dft", "energy_above_hull_meV_per_atom": 83, "magnetic_order": "none"}, "notes_on_the_results": {"notes": ["By Löwdin's projections, Al's p orbital along the axis of Vzz holds 0.43 electrons, and the two across it 0.43 each on average. These counts move charge from anions to cations, so they compare only between sites with like neighbours, and to about 0.03 electron. So small an imbalance says little about the gradient.", "The remaining notes are on the crystal's structure and ground state.", "The crystal lies 83 meV per atom above another structure of this formula, a measured one (COD 1509232) in space group P6_3/mmc."]}, "run_times": {"this_property": ["r²SCAN single point with electric field gradients (16 atoms, 200 k-points): 25 s on 4 vCPUs (Intel Xeon).", "r²SCAN single point (16 atoms, 200 k-points): 32 s on 4 vCPUs (Intel Xeon).", "Together these used 3.8 vCPU-minutes."]}}